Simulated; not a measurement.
{"material": "amorphous Ge₁₇Te₆₃Se₂₀", "nominal_atomic_percent": {"Ge": 17.0, "Se": 20.0, "Te": 63.0}, "how_its_cells_were_made": "A learned potential (a NEP) cooled 6 melts of about 100 atoms (starting temperature 1200 K) at 0.7 K/ps, under 0.3 GPa, and another, PET-MAD, annealed them. VASP, in r²SCAN+rVV10 without spin, then relaxed each glass's atoms and volume at 0 K. The melts were cooled under a load, which was chosen to bring six trial glasses near their measured densities. So fast a quench leaves more disorder than a real glass has, and the composition may really crystallise or unmix.", "cell": "Number 6 of 6. One cell's values scatter about the glass's.", "atoms_in_the_cell": {"Ge": 17, "Se": 20, "Te": 63}, "structure": {"method": "A learned potential's quench, last relaxed in r²SCAN+rVV10 by our DFT code.", "cubic_cell_side_angstrom": 15.182, "positions_angstrom": {"Ge": [[10.27, 10.5, 2.03], [10.98, 14.13, 4.35], [8.69, 1.01, 7.89], [14.47, 10.86, 7.78], [3.28, 2.37, 1.89], [8.65, 7.56, 12.98], [5.11, 3.35, 0.43], [5.03, 14.67, 1.14], [8.25, 4.63, 12.0], [14.21, 14.74, 13.14], [2.21, 1.58, 13.9], [7.17, 2.34, 1.44], [11.13, 7.98, 0.44], [2.17, 12.61, 8.56], [6.81, 10.27, 11.38], [8.22, 13.37, 10.06], [1.18, 0.53, 10.27]], "Se": [[1.2, 14.64, 14.08], [6.97, 0.13, 2.35], [2.65, 13.88, 10.55], [9.1, 8.43, 1.6], [1.5, 3.07, 0.4], [8.51, 9.75, 9.8], [7.24, 9.37, 13.55], [10.89, 8.36, 13.27], [14.1, 15.18, 10.81], [8.05, 0.76, 5.6], [8.57, 6.69, 10.79], [13.57, 12.52, 13.61], [12.29, 12.14, 4.92], [9.2, 12.45, 1.22], [8.25, 5.58, 14.22], [4.59, 9.74, 10.78], [15.04, 12.56, 1.56], [3.06, 15.16, 2.34], [7.11, 0.19, 9.44], [6.64, 12.64, 11.7]], "Te": [[3.4, 6.65, 5.64], [6.88, 8.93, 6.01], [2.78, 5.11, 7.84], [14.49, 4.73, 10.08], [1.3, 10.63, 0.69], [4.27, 8.69, 2.79], [11.39, 1.31, 5.48], [0.39, 13.07, 4.06], [4.26, 9.04, 6.88], [1.11, 1.56, 7.87], [14.47, 9.34, 5.62], [11.07, 0.02, 8.32], [15.06, 6.67, 0.34], [10.19, 10.66, 4.68], [14.26, 9.04, 12.35], [13.97, 3.34, 13.19], [5.42, 6.47, 1.7], [12.27, 5.52, 13.08], [8.2, 11.65, 8.09], [5.49, 12.19, 0.54], [13.78, 2.79, 8.29], [10.67, 13.69, 10.83], [4.49, 7.36, 9.73], [10.01, 2.79, 11.41], [5.97, 3.63, 11.3], [11.53, 14.53, 1.83], [14.68, 4.96, 4.12], [8.1, 14.96, 13.66], [10.16, 13.16, 13.91], [12.34, 6.49, 3.81], [0.44, 6.66, 8.43], [1.56, 10.74, 4.91], [11.06, 8.13, 7.22], [2.54, 3.4, 4.17], [1.4, 10.16, 9.23], [4.93, 2.51, 5.26], [8.37, 3.61, 7.79], [8.55, 3.97, 2.93], [4.85, 1.05, 14.15], [14.06, 1.21, 4.77], [13.41, 1.45, 2.03], [12.42, 1.2, 14.11], [0.67, 7.16, 2.96], [6.35, 10.31, 3.65], [4.48, 5.77, 12.13], [12.67, 9.91, 1.22], [0.09, 11.55, 11.71], [9.03, 2.14, 14.76], [12.28, 10.64, 9.21], [4.68, 13.25, 5.25], [6.41, 5.28, 4.05], [12.04, 5.53, 0.73], [1.31, 7.46, 12.06], [10.72, 4.15, 9.12], [4.73, 12.23, 7.8], [8.51, 13.44, 5.04], [2.4, 7.63, 14.6], [4.15, 0.36, 6.77], [12.74, 7.94, 9.54], [2.21, 2.57, 11.52], [3.24, 11.69, 14.23], [15.09, 13.41, 7.44], [10.58, 5.78, 5.8]]}}, "density": {"method": "The volume that VASP's r²SCAN+rVV10 gave after the learned potential's quench.", "known_error": "It was about 4% under the measured density in 32 chalcogenide glasses and films.", "g_per_cm3": 5.15}, "thermal_conductivity": {"method": "Calculated by the harmonic theory of Allen and Feldman, in r²SCAN+rVV10 without spin, by our plane-wave PAW DFT code. That relaxed the cell's atoms again at its volume, to 0.003 eV/Å, and found its force constants by perturbation theory, at 300 eV and Γ. They were interpolated to 4×4×4 wavevectors, with the long-ranged forces of the Born charges. A mode's diffusivity sums its couplings to the others by the heat flux, and we gave that sum's delta function a Gaussian's standard deviation of 0.28 meV, which is four spacings of the lower half of the modes. The modes have Bose–Einstein statistics, and the structure is frozen at every temperature. Anharmonicity, the long free paths of sound waves, any electrons' heat and a film's interfaces are left out.", "known_error": "It usually reads low, and it failed its check on changes. For about 35 chalcogenide glasses and films at room temperature, it gave a median of about 0.75 of the measured value, and 0.6 to 1.15 for eight in ten. Most bulk selenides read about 0.7, as did Ge₂Sb₂Te₅, the best-measured film, while one laboratory's films and two Te-rich glasses mostly read high. It followed the changes among bulk Ge–Ga–Se glasses, but among like tellurides it did worse than assuming none. Other temperatures are unchecked, and many such glasses soften or crystallise below 600 K.", "at_300_k_w_per_m_k": 0.116, "along_x_y_and_z_at_300_k_w_per_m_k": [0.0962, 0.118, 0.134], "by_temperature_w_per_m_k": {"100 K": 0.11, "150 K": 0.114, "200 K": 0.115, "250 K": 0.116, "300 K": 0.116, "400 K": 0.116, "500 K": 0.117, "600 K": 0.117}}, "dielectric_response": {"method": "Perturbation theory in r²SCAN+rVV10 by our DFT code, on one shifted k-point, with the ions' part from the harmonic modes at Γ. One soft mode can dominate that part in a cell.", "known_error": "These weren't checked against measurements, and defect levels in a quenched cell's gap can inflate them. In 99 chalcogenide cells the electronic constant was a median 6% above that of a method in VASP, and the static one 9%. In this cell, the program warned that the k-points may be too few for this response.", "electronic_dielectric_constant": 12.4, "static_dielectric_constant": 21.8, "mean_born_charges_e": {"Ge": 2.2, "Se": -1.59, "Te": -0.09}}, "run_times": ["r²SCAN+rVV10 relaxation, perturbation theory with a field and Allen–Feldman sums in our DFT code (100 atoms): 3,095 s on 16 vCPUs (AMD EPYC)."]}